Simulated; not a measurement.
{"series": "Cr adatoms at a close-packed step of metals' fcc (100) faces", "what_changes": "the substrate's metal", "about": "These values are gathered from the members' own records, and the series may have further members that aren't given here. A pair of members is compared in the methods that have both. The methods disagree on it if two put it in opposite orders, each by more than any stated margin, and it's otherwise too close to tell if one is within that margin. Signs are counted likewise. A percentage is null where the mean size is within the margin. Agreement between methods doesn't show that they're right.", "quantities": [{"quantity": "barrier for hopping along the step's foot, in eV", "methods_and_checks": ["Plane-wave PAW in the DFT code. Sites and paths were searched on a learned potential that was corrected to each member's first method, and were converged in every semilocal one, while any hybrid's values are single points. The steps lie only four to six rows apart, and wider terraces weren't tried. That, the slab's thinness and its k-mesh can each move a small value by a large part of itself. A barrier for hopping is the highest saddle on the lowest route that was found from the adatom's lowest site to a copy of it, less that site's energy. Against 5 measured barriers along steps, r²SCAN+rVV10's median error is 35% (0.27 eV), and against 10 measured Ehrlich–Schwoebel barriers it is 0.15 eV (120% of their mean size), with 0.68 eV the worst. PBEsol's are 39% and 136%, and RPBE's 30% and 98%. Always guessing the median measured value would err by 18% and 0.05 eV (44%), so both miss our marks. It was noticed afterwards that one measured descent probably counts from a trap at the step's brink. Counted so, r²SCAN+rVV10's median error falls to 0.10 eV (85%), which still misses. Real steps have kinks, at which descent can be easier."], "members": [{"member": "Al(100)", "r²SCAN+rVV10": 0.344, "PBEsol": 0.373, "RPBE": 0.331}, {"member": "fcc Co(100)", "note": "Its own record lists a doubt.", "RPBE": 0.192}, {"member": "Ni(100)", "RPBE": 0.264, "r²SCAN+rVV10": 0.249}, {"member": "Cu(100)", "r²SCAN+rVV10": 0.246, "PBEsol": 0.282, "RPBE": 0.233}, {"member": "Rh(100)", "note": "Its own record lists a doubt.", "PBEsol": 0.656, "r²SCAN+rVV10": 0.483, "RPBE": 0.512}, {"member": "Pd(100)", "note": "Its own record lists a doubt.", "PBEsol": 0.609, "r²SCAN+rVV10": 0.461, "RPBE": 0.493}, {"member": "Ag(100)", "r²SCAN+rVV10": 0.291, "PBEsol": 0.345, "RPBE": 0.27}, {"member": "Ir(100)", "r²SCAN+rVV10": 0.609, "PBEsol": 0.781, "RPBE": 0.628}, {"member": "Pt(100)", "note": "Its own record lists a doubt.", "r²SCAN+rVV10": 0.574, "PBEsol": 0.75, "RPBE": 0.609}, {"member": "Au(100)", "r²SCAN+rVV10": 0.425, "PBEsol": 0.5, "RPBE": 0.395}], "agreement": {"margin": 0.02, "r²SCAN+rVV10 against RPBE": {"on_each_member's_sign": {"agree": 9, "disagree": 0}, "on_each_pair's_order": {"agree": 32, "disagree": 0, "too_close_to_tell": 4}, "mean_difference": -0.00589, "mean_absolute_difference_as_percent_of_the_mean_size": 5.5, "mean_absolute_difference_in_changes_between_members_as_percent_of_their_mean_size": 16.4}, "PBEsol against RPBE": {"on_each_member's_sign": {"agree": 8, "disagree": 0}, "on_each_pair's_order": {"agree": 26, "disagree": 0, "too_close_to_tell": 2}, "mean_difference": 0.103, "mean_absolute_difference_as_percent_of_the_mean_size": 23.8, "mean_absolute_difference_in_changes_between_members_as_percent_of_their_mean_size": 28.6}}}, {"quantity": "Ehrlich–Schwoebel barrier, by a hop, in eV", "methods_and_checks": ["Plane-wave PAW in the DFT code. Sites and paths were searched on a learned potential that was corrected to each member's first method, and were converged in every semilocal one, while any hybrid's values are single points. The steps lie only four to six rows apart, and wider terraces weren't tried. That, the slab's thinness and its k-mesh can each move a small value by a large part of itself. An Ehrlich–Schwoebel barrier is the descent's saddle less that of the terrace's hop. Against 5 measured barriers along steps, r²SCAN+rVV10's median error is 35% (0.27 eV), and against 10 measured Ehrlich–Schwoebel barriers it is 0.15 eV (120% of their mean size), with 0.68 eV the worst. PBEsol's are 39% and 136%, and RPBE's 30% and 98%. Always guessing the median measured value would err by 18% and 0.05 eV (44%), so both miss our marks. It was noticed afterwards that one measured descent probably counts from a trap at the step's brink. Counted so, r²SCAN+rVV10's median error falls to 0.10 eV (85%), which still misses. Real steps have kinks, at which descent can be easier."], "members": [{"member": "Al(100)", "r²SCAN+rVV10": 0.262, "PBEsol": 0.292, "RPBE": 0.196}, {"member": "fcc Co(100)", "note": "Its own record lists a doubt.", "RPBE": 0.362}, {"member": "Ni(100)", "RPBE": 0.328, "r²SCAN+rVV10": 0.547}, {"member": "Cu(100)", "r²SCAN+rVV10": 0.411, "PBEsol": 0.439, "RPBE": 0.327}, {"member": "Rh(100)", "note": "Its own record lists a doubt.", "PBEsol": 0.552, "r²SCAN+rVV10": 0.484, "RPBE": 0.4}, {"member": "Pd(100)", "note": "Its own record lists a doubt.", "PBEsol": 0.397, "r²SCAN+rVV10": 0.409, "RPBE": 0.314}, {"member": "Ag(100)", "r²SCAN+rVV10": 0.292, "PBEsol": 0.302, "RPBE": 0.188}, {"member": "Au(100)", "r²SCAN+rVV10": 0.25, "PBEsol": 0.252, "RPBE": 0.167}], "agreement": {"margin": 0.02, "r²SCAN+rVV10 against RPBE": {"on_each_member's_sign": {"agree": 7, "disagree": 0}, "on_each_pair's_order": {"agree": 15, "disagree": 1, "too_close_to_tell": 5}, "mean_difference": 0.105, "mean_absolute_difference_as_percent_of_the_mean_size": 38.3, "mean_absolute_difference_in_changes_between_members_as_percent_of_their_mean_size": 46.1}, "PBEsol against RPBE": {"on_each_member's_sign": {"agree": 6, "disagree": 0}, "on_each_pair's_order": {"agree": 13, "disagree": 0, "too_close_to_tell": 2}, "mean_difference": 0.107, "mean_absolute_difference_as_percent_of_the_mean_size": 40.3, "mean_absolute_difference_in_changes_between_members_as_percent_of_their_mean_size": 26.4}}}, {"quantity": "Ehrlich–Schwoebel barrier, by exchange, in eV", "methods_and_checks": ["Plane-wave PAW in the DFT code. Sites and paths were searched on a learned potential that was corrected to each member's first method, and were converged in every semilocal one, while any hybrid's values are single points. The steps lie only four to six rows apart, and wider terraces weren't tried. That, the slab's thinness and its k-mesh can each move a small value by a large part of itself. An Ehrlich–Schwoebel barrier is the descent's saddle less that of the terrace's hop. Against 5 measured barriers along steps, r²SCAN+rVV10's median error is 35% (0.27 eV), and against 10 measured Ehrlich–Schwoebel barriers it is 0.15 eV (120% of their mean size), with 0.68 eV the worst. PBEsol's are 39% and 136%, and RPBE's 30% and 98%. Always guessing the median measured value would err by 18% and 0.05 eV (44%), so both miss our marks. It was noticed afterwards that one measured descent probably counts from a trap at the step's brink. Counted so, r²SCAN+rVV10's median error falls to 0.10 eV (85%), which still misses. Real steps have kinks, at which descent can be easier."], "members": [{"member": "Al(100)", "r²SCAN+rVV10": -0.206, "PBEsol": -0.555, "RPBE": -0.371}, {"member": "fcc Co(100)", "note": "Its own record lists a doubt.", "RPBE": 0.452}, {"member": "Ni(100)", "RPBE": 0.336, "r²SCAN+rVV10": 0.63}, {"member": "Cu(100)", "r²SCAN+rVV10": 0.344, "PBEsol": 0.219, "RPBE": 0.19}, {"member": "Rh(100)", "note": "Its own record lists a doubt.", "PBEsol": -0.095, "RPBE": 0.067}, {"member": "Pd(100)", "note": "Its own record lists a doubt.", "PBEsol": -0.513, "r²SCAN+rVV10": -0.069, "RPBE": -0.352}, {"member": "Ag(100)", "r²SCAN+rVV10": 0.072, "PBEsol": -0.026, "RPBE": -0.084}, {"member": "Ir(100)", "r²SCAN+rVV10": 0.823, "PBEsol": 0.49, "RPBE": 0.529}, {"member": "Au(100)", "r²SCAN+rVV10": -0.287, "PBEsol": -0.391, "RPBE": -0.455}]}, {"quantity": "energy at the step's foot, from the terrace, in eV", "methods_and_checks": ["Plane-wave PAW in the DFT code. Sites and paths were searched on a learned potential that was corrected to each member's first method, and were converged in every semilocal one, while any hybrid's values are single points. The steps lie only four to six rows apart, and wider terraces weren't tried. That, the slab's thinness and its k-mesh can each move a small value by a large part of itself. It is negative where the step's foot binds the adatom more strongly than the terrace does. It wasn't checked against measurements."], "members": [{"member": "Al(100)", "r²SCAN+rVV10": -0.382, "PBEsol": -0.422, "RPBE": -0.326}, {"member": "fcc Co(100)", "note": "Its own record lists a doubt.", "RPBE": -0.488}, {"member": "Ni(100)", "RPBE": -0.444, "r²SCAN+rVV10": -0.431}, {"member": "Cu(100)", "r²SCAN+rVV10": -0.538, "PBEsol": -0.556, "RPBE": -0.434}, {"member": "Rh(100)", "note": "Its own record lists a doubt.", "PBEsol": -0.399, "r²SCAN+rVV10": -0.45, "RPBE": -0.39}, {"member": "Pd(100)", "note": "Its own record lists a doubt.", "PBEsol": -0.496, "r²SCAN+rVV10": -0.452, "RPBE": -0.405}, {"member": "Ag(100)", "r²SCAN+rVV10": -0.397, "PBEsol": -0.418, "RPBE": -0.3}, {"member": "Ir(100)", "r²SCAN+rVV10": -0.392, "PBEsol": -0.389, "RPBE": -0.335}, {"member": "Au(100)", "r²SCAN+rVV10": -0.302, "PBEsol": -0.306, "RPBE": -0.226}], "agreement": {"margin": 0.02, "r²SCAN+rVV10 against RPBE": {"on_each_member's_sign": {"agree": 8, "disagree": 0}, "on_each_pair's_order": {"agree": 21, "disagree": 1, "too_close_to_tell": 6}, "mean_difference": -0.0605, "mean_absolute_difference_as_percent_of_the_mean_size": 17.8, "mean_absolute_difference_in_changes_between_members_as_percent_of_their_mean_size": 45.5}, "PBEsol against RPBE": {"on_each_member's_sign": {"agree": 7, "disagree": 0}, "on_each_pair's_order": {"agree": 14, "disagree": 2, "too_close_to_tell": 5}, "mean_difference": -0.0814, "mean_absolute_difference_as_percent_of_the_mean_size": 23.6, "mean_absolute_difference_in_changes_between_members_as_percent_of_their_mean_size": 53.8}}}, {"quantity": "adsorption energy at the step's foot, in eV", "methods_and_checks": ["Plane-wave PAW in the DFT code. Sites and paths were searched on a learned potential that was corrected to each member's first method, and were converged in every semilocal one, while any hybrid's values are single points. The steps lie only four to six rows apart, and wider terraces weren't tried. That, the slab's thinness and its k-mesh can each move a small value by a large part of itself. An adsorption energy is from the clean slab and the free atom, and is negative where the atom binds. Against 26 measured adsorption energies of metal atoms, nearly all on metals, r²SCAN+rVV10's median error is 26% (0.53 eV; always guessing the measured median gives 15%), and it binds too strongly in 21. That misses our mark of 10%."], "members": [{"member": "Al(100)", "r²SCAN+rVV10": -2.903, "PBEsol": -3.2, "RPBE": -2.564}, {"member": "fcc Co(100)", "note": "Its own record lists a doubt.", "RPBE": -2.993}, {"member": "Ni(100)", "RPBE": -3.034, "r²SCAN+rVV10": -3.425}, {"member": "Cu(100)", "r²SCAN+rVV10": -2.983, "PBEsol": -3.227, "RPBE": -2.407}, {"member": "Rh(100)", "note": "Its own record lists a doubt.", "PBEsol": -4.693, "r²SCAN+rVV10": -4.188, "RPBE": -3.641}, {"member": "Pd(100)", "note": "Its own record lists a doubt.", "PBEsol": -4.398, "r²SCAN+rVV10": -3.909, "RPBE": -3.396}, {"member": "Ag(100)", "r²SCAN+rVV10": -2.47, "PBEsol": -2.726, "RPBE": -1.894}, {"member": "Ir(100)", "r²SCAN+rVV10": -4.721, "PBEsol": -5.16, "RPBE": -4.113}, {"member": "Pt(100)", "note": "Its own record lists a doubt.", "r²SCAN+rVV10": -4.579, "PBEsol": -4.956, "RPBE": -3.953}, {"member": "Au(100)", "r²SCAN+rVV10": -3.274, "PBEsol": -3.515, "RPBE": -2.647}], "agreement": {"margin": 0.02, "all methods": {"on_each_member's_sign": {"agree": 9, "disagree": 0}, "on_each_pair's_order": {"agree": 35, "disagree": 1}}, "r²SCAN+rVV10 against RPBE": {"on_each_member's_sign": {"agree": 9, "disagree": 0}, "on_each_pair's_order": {"agree": 35, "disagree": 1}, "mean_difference": -0.534, "mean_absolute_difference_as_percent_of_the_mean_size": 17.4, "mean_absolute_difference_in_changes_between_members_as_percent_of_their_mean_size": 12.6}, "PBEsol against RPBE": {"on_each_member's_sign": {"agree": 8, "disagree": 0}, "on_each_pair's_order": {"agree": 27, "disagree": 1}, "mean_difference": -0.907, "mean_absolute_difference_as_percent_of_the_mean_size": 29.5, "mean_absolute_difference_in_changes_between_members_as_percent_of_their_mean_size": 17.2}}}]}